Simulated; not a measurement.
{"formula": "KNaAuBi", "space_group": "P2_1/m", "property": "relaxed structure and formation energy", "method": {"name": "r²SCAN+rVV10", "program": "dft"}, "notes": ["A learned potential took the relaxation's first steps, and DFT finished it. No distortion of lower symmetry was looked for, except any that an order of spins or orbitals brings, so the crystal may be unstable against one.", "The values with spin–orbit coupling rest on a further run, with no atom moved. All the others leave it out. In our tests on four compounds of Pb, formation energies lay 0.12 eV per atom below measured enthalpies on average without the coupling, and 0.03 below with it.", "The hull is built from a list of measured and predicted phases of these elements, in the same method. Most of those were relaxed by a learned potential and then loosely by DFT, which in a few left the potential's cell as it was.", "In our tests the cohesive energies of 22 transition metals missed by 0.4 eV per atom on average, and a compound carries its elements' errors in proportion.", "Without spin–orbit coupling, which lowers free atoms of Tl, Pb, Bi and Po, the cohesive energy is too high.", "The formation energy is relative to bcc K, bcc Na, fcc Au and rhombohedral Bi.", "Our list of phases has no other structure of this formula, so none was compared.", "Its two gaps alone don't show whether spin–orbit coupling has inverted the bands.", "Without spin–orbit coupling, the gap in r²SCAN+rVV10 of a compound of Pb, Bi or Po can be far wider than the real one, as it is in PbTe and Bi₂Te₃.", "With spin–orbit coupling a gap in r²SCAN+rVV10 is usually too narrow, unless the bands are inverted, so it needn't be nearer the real one than the gap without."], "structure": {"cell": {"a": 5.945, "b": 5.979, "c": 6.935, "beta": 104.91}, "sites": [["K", "2e", 0.4491, 0.25, 0.8446], ["Na", "2e", 0.8379, 0.25, 0.528], ["Au", "2a", 0, 0, 0], ["Bi", "2e", 0.2646, 0.25, 0.3118]], "relaxed_in": "r²SCAN+rVV10", "before_relaxation": {"source": "a calculated one from the Open Quantum Materials Database", "space_group": "P2_1/m", "cell": {"a": 6.079, "b": 6.16, "c": 6.891, "beta": 105.2}, "sites": [["K", "2e", 0.461, 0.25, 0.8482], ["Na", "2e", 0.8457, 0.25, 0.524], ["Au", "2a", 0, 0, 0], ["Bi", "2e", 0.2692, 0.25, 0.3128]]}}, "values": {"formation_energy_eV_per_atom": -0.452, "energy_above_hull_meV_per_atom": 0, "cohesive_energy_eV_per_atom": 2.56, "band_gap_eV": 0.75, "gap_is_direct": false, "least_direct_gap_eV": 1.04, "density_g_per_cm3": 6.53, "volume_Å3_per_atom": 29.77, "magnetic_order": "none", "formation_energy_with_spin_orbit_eV_per_atom": -0.431, "band_gap_with_spin_orbit_eV": 0.49, "least_direct_gap_with_spin_orbit_eV": 0.73, "dimensions_of_bonding": 3, "is_polar": false, "nearest_neighbours_Å": {"Au–Bi": 2.76, "Na–Bi": 3.26, "K–Au": 3.46}, "neighbours": {"K": "4 Au (2 at 3.46 and 2 at 3.51 Å), 4 Bi (1 at 3.57, 1 at 3.68 and 2 at 3.74 Å), 4 Na (1 at 3.57, 1 at 3.73 and 2 at 4.03 Å) and 2 K at 3.64 Å", "Na": "4 Bi (1 at 3.26, 2 at 3.30 and 1 at 3.35 Å), 2 Au at 3.50 Å, 4 K (1 at 3.57, 1 at 3.73 and 2 at 4.03 Å) and 2 Na at 3.63 Å", "Au": "2 Bi at 2.76 Å, 2 Au at 2.99 Å, 4 K (2 at 3.46 and 2 at 3.51 Å) and 2 Na at 3.50 Å", "Bi": "2 Au at 2.76 Å (66° apart), 4 Na (1 at 3.26, 2 at 3.30 and 1 at 3.35 Å) and 4 K (1 at 3.57, 1 at 3.68 and 2 at 3.74 Å)"}, "lowest_mixture_of_other_formulas": [{"formula": "K2AuBi", "space_group": "Cmcm", "share_of_atoms": 0.5, "formation_energy_eV_per_atom": -0.488, "structure_is_from": "the Materials Project"}, {"formula": "Na2AuBi", "space_group": "Cmcm", "share_of_atoms": 0.5, "formation_energy_eV_per_atom": -0.414, "structure_is_from": "the Materials Project"}], "energy_above_that_mixture_meV_per_atom": -1}, "notes_on_the_results": {"notes": ["The relaxed crystal is itself among the listed phases, one from OQMD.", "No moments survive from a start with parallel spins.", "The band gap is indirect, from the zone-boundary point k = (0, 0, 0.5) to Γ. The least direct gap lies at a point near k = (0.04, 0, 0.13). Here k is in the reciprocal axes of the conventional cell."], "on_the_method": {"known_error": "On compounds with a large volume per atom in our tests, it missed measured formation enthalpies by 0.06 eV per atom and volumes by 1.7% on average. Its competing phases and elements may have used any of our builds. Put on one zero, their energies agreed within 0.13 meV per atom in nine of ten, but about one magnetic run in fifty ended in another state."}}, "run_times": {"relaxation_and_ground_state": ["The learned potential PET-MAD, first guess at the structure, which DFT may not use (8 atoms): 18 s on 4 vCPUs (Intel Xeon).", "r²SCAN+rVV10 single point, 4 runs (8 atoms): from 10 s (192 k-points) to 22 s (40 k-points, spin-polarised) on 4 vCPUs, summing to 73 s.", "r²SCAN+rVV10 relaxation (8 atoms, 80 k-points, 6 steps): 11 s on 16 vCPUs (AMD EPYC).", "r²SCAN+rVV10 single point with band energies, 2 runs (8 atoms, 96 k-points): 6 s (bands at 171 k-points) and 15 s (bands at 71 k-points) on 16 vCPUs.", "r²SCAN+rVV10 single point with band energies (8 atoms, 96 k-points, bands at 20 k-points): 16 s on 4 vCPUs (Intel Xeon).", "r²SCAN+rVV10+SOC single point with band energies, 2 runs (8 atoms, 60 k-points): 19 s (bands at 15 k-points) and 20 s (with a search for the band edges over many further k-points) on 16 vCPUs.", "Together these used 26 vCPU-minutes."]}}